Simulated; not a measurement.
{"formula": "NiS3O9", "space_group": "Cc", "property": "relaxed structure and formation energy", "method": {"name": "r²SCAN+U (U = 2.4 eV on Ni)", "program": "dft", "known_error": "On oxides and halides with a U in our tests, it missed measured formation enthalpies by 0.03 eV per atom and volumes by 1% on average. Its competing phases and elements may have used one too. Put on one zero, their energies agreed within 0.13 meV per atom in nine of ten, but about one magnetic run in fifty ended in another state."}, "notes": ["A learned potential took the relaxation's first steps, and DFT finished it. No distortion of lower symmetry was looked for, except any that an order of spins or orbitals brings, so the crystal may be unstable against one.", "The hull is built from a list of measured and predicted phases of these elements, in the same method. Most of those were relaxed by a learned potential and then loosely by DFT, which in a few left the potential's cell as it was.", "The energies of the metals with a U, and of O₂, F₂ and Cl₂, each have a shift that is fitted to measured formation enthalpies.", "A label such as S1 counts that element's sites, in the structure's order.", "The formation energy is relative to Ni's fitted energy, orthorhombic S₈ and O₂'s fitted energy.", "In our tests on oxides of divalent Mn or Ni, the gap in r²SCAN with a U was mostly too narrow, by up to 1.8 eV.", "r²SCAN+U can choose the wrong magnetic order, or give one to a crystal that really has none."], "caution": "Some of these results are doubtful; see the notes after them.", "structure": {"cell": {"a": 13.49, "b": 7.14, "c": 9.301, "beta": 126.18}, "sites": [["Ni", "4a", 0, 0.2507, 0], ["S", "4a", 0.1162, 0.435, 0.81], ["S", "4a", 0.2242, -0.034, 0.8054], ["S", "4a", 0.3537, 0.4674, 0.6361], ["O", "4a", 0.0817, 0.2849, 0.6876], ["O", "4a", 0.061, 0.4341, 0.9056], ["O", "4a", 0.1088, 0.3771, 0.2413], ["O", "4a", 0.1651, 0.0857, 0.1205], ["O", "4a", 0.2625, 0.4004, 0.9569], ["O", "4a", 0.2843, 0.3096, 0.6241], ["O", "4a", 0.3558, 0.0635, 0.4207], ["O", "4a", 0.3892, 0.4, 0.277], ["O", "4a", 0.4547, 0.4273, 0.6246]], "relaxed_in": "r²SCAN+U (U = 2.4 eV on Ni)", "before_relaxation": {"source": "a calculated one from the Alexandria database", "space_group": "Cc", "cell": {"a": 14.099, "b": 7.166, "c": 9.548, "beta": 127.84}, "sites": [["Ni", "4a", 0, 0.2439, 0], ["S", "4a", 0.1078, 0.4465, 0.8149], ["S", "4a", 0.2459, 0.0378, 0.7693], ["S", "4a", 0.3571, 0.463, 0.6291], ["O", "4a", 0.0676, 0.2972, 0.69], ["O", "4a", 0.0696, 0.4368, 0.9276], ["O", "4a", 0.0924, 0.3636, 0.2466], ["O", "4a", 0.1567, 0.0661, 0.109], ["O", "4a", 0.255, 0.413, 0.9486], ["O", "4a", 0.2999, 0.2928, 0.6235], ["O", "4a", 0.358, 0.0608, 0.3975], ["O", "4a", 0.3924, 0.407, 0.2708], ["O", "4a", 0.4506, 0.4405, 0.6079]]}}, "values": {"formation_energy_eV_per_atom": -1.335, "energy_above_hull_meV_per_atom": 43, "band_gap_eV": 2.32, "gap_is_direct": false, "least_direct_gap_eV": 2.38, "density_g_per_cm3": 2.75, "volume_Å3_per_atom": 13.9, "magnetic_order": "antiferromagnetic", "kind_of_order_is_decided_in_this_method": true, "net_moment_μB_per_formula_unit": 0.0, "dimensions_of_bonding": 3, "is_polar": true, "nearest_neighbours_Å": {"S–O": 1.43, "Ni–O": 2.0}, "neighbours": {"Ni": "6 O at 2.00 to 2.16 Å [NiO₆ octahedron, angles 79 to 99°]", "S1": "4 O (1 at 1.43, 2 at 1.46 and 1 at 1.62 Å)", "S2": "2 O at 1.45 Å (115° apart)", "S3": "4 O (3 at 1.43 to 1.46 and 1 at 1.66 Å)", "O1 and O6": "1 S at 1.43 Å", "O2, O3, O4, O7, O8 and O9": "1 S at 1.45 to 1.46 Å and 1 Ni at 2.00 to 2.16 Å (S–O–Ni 115 to 159°)", "O5": "2 S at 1.62 and 1.66 Å (125° apart)"}, "lowest_mixture_of_other_formulas": [{"formula": "NiS2O7", "space_group": "P2_1", "share_of_atoms": 0.769, "formation_energy_eV_per_atom": -1.45, "structure_is_from": "our own calculations"}, {"formula": "SO2", "space_group": "Aea2", "share_of_atoms": 0.231, "formation_energy_eV_per_atom": -1.137, "structure_is_from": "the Materials Project"}], "energy_above_that_mixture_meV_per_atom": 43}, "notes_on_the_results": {"notes": ["The crystal's relaxation moved far from the starting structure.", "Through its 6 O, Ni shares corners with 6 S. Through their 4 O, S1 and S3 each share corners with 2 Ni and 1 S (S–O–S 125°). Through its 2 O, S2 shares corners with 2 Ni.", "Occupations of the d shells' natural orbitals, out of 1 for each spin, with U = 2.4 eV on Ni: Ni, majority 1.00 × 3, 0.99 × 2 and minority 1.00 × 2, 0.99, 0.12, 0.09.", "The band gap is indirect, from the zone-boundary point k = (0.5, 0.5, −0.5) to the zone-boundary point k = (0.5, 0.5, 0). The least direct gap lies at a point near k = (0.63, 0.52, −0.38). Here k is in the reciprocal axes of the conventional cell."]}, "run_times": {"relaxation_and_ground_state": ["The learned potential PET-OMat, first guess at the structure, which DFT may not use (26 atoms): 11 s on 4 vCPUs (Intel Xeon).", "r²SCAN+U single point, 14 runs (spin-polarised): from 11 s (26 atoms, 32 k-points, light settings) to 55 s (26 atoms, 120 k-points) on 16 vCPUs (AMD EPYC), summing to 5.1 min.", "r²SCAN+U single point (26 atoms, 36 k-points, light settings): 12 s on 4 vCPUs (AMD EPYC).", "r²SCAN+U relaxation (26 atoms, 30 k-points, spin-polarised, 16 steps): 52 s on 16 vCPUs (AMD EPYC).", "r²SCAN+U single point with band energies, 3 runs (26 atoms, 120 k-points, spin-polarised): from 72 s (bands at 30 k-points) to 1.8 min (bands at 108 k-points) on 16 vCPUs (AMD EPYC), summing to 4.6 min.", "Together these used 2.8 vCPU-hours."]}}